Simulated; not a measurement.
{"formula": "NiVO4", "space_group": "C2/m", "property": "a calculation that gave no result", "of": {"calculation": "magnetocrystalline anisotropy", "settings": {"functional": "r2SCAN", "self-consistent": false}}, "method": {"name": "magnetocrystalline anisotropy, for the crystal as relaxed in r²SCAN+U (U = 2.4 eV on Ni and 1 eV on V)", "program": "dft"}, "notes": ["The remaining notes are on the crystal's structure and ground state.", "r²SCAN+U can choose the wrong magnetic order, or give one to a crystal that really has none."], "caution": "The crystal's structure or ground state is in some doubt; see the notes after the results.", "structure": {"cell": {"a": 11.467, "b": 3.68, "c": 6.596, "beta": 106.65}, "sites": [["Ni", "4i", 0.2058, 0, 0.3141], ["V", "4i", 0.1039, 0, 0.7407], ["O", "4i", 0.0503, 0, 0.3488], ["O", "4i", 0.1393, 0, 0.9963], ["O", "4i", 0.2596, 0, 0.6488], ["O", "4i", 0.3675, 0, 0.3072]], "relaxed_in": "r²SCAN+U (U = 2.4 eV on Ni and 1 eV on V)", "starting_structure": "a calculated one from the Alexandria database"}, "ground_state": {"method": "r²SCAN+U", "program": "dft", "energy_above_hull_meV_per_atom": 125, "magnetic_order": "ferromagnetic", "kind_of_order_is_decided_in_this_method": false}, "notes_on_the_results": {"notes": ["The anisotropy is not settled, since the spins' response to spin–orbit coupling could not be solved.", "The remaining notes are on the crystal's structure and ground state.", "The magnetic order is undecided, since the lowest states are too close to rank with confidence.", "The crystal comes out as a metal with its U, which suits insulators: a U favours moments, and an order of charges or orbitals that would open a gap can be missed."]}, "run_times": {"this_calculation": ["r²SCAN single point with force-theorem magnetic anisotropy, stopped by an error (12 atoms, 288 k-points, spin-polarised): 41 s on 16 vCPUs (AMD EPYC)."]}}